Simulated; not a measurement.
{"formula": "Sr(NO2)2·H2O", "space_group": "P2_1", "property": "surface energy and band edges", "of": {"face": "(1 0 0)", "termination": "2 O (out of O2H), with 2 N (out of N2O) at 0.39 Å, O (out of N2O) at 0.56 Å, N at 0.85 Å, H (out of O2H) at 0.95 Å and 2 O at 1.62 Å beneath it as cut"}, "method": {"name": "r²SCAN on a slab, with HSE06 for the band edges that are marked so", "program": "dft", "known_error": "In our tests on ten faces, ionisation energies were on average 0.4 eV off in HSE06 and 0.8 in r²SCAN, and up to 1.1 and 1.7 too low (MgO), and seven faces' affinities 0.3 and 0.4 eV off on average, and up to 0.9 and 1.2; the surface energy is untested."}, "notes": ["The band edges are the crystal's own, and leave out the face's states in the gap.", "The cut isn't flat, but goes round some atoms.", "The cut breaks 5.4 Sr–N (2.75 to 2.89 Å) and 5.4 Sr–O (2.54 to 2.71 Å) bonds per nm², besides 1.8 H···O (1.92 Å) hydrogen bonds, for the two new faces together.", "The slab is bare and stoichiometric. A learned potential (PET-OMat) chose its cut and starting positions, from which r²SCAN relaxed it, with its middle held. A reconstruction may have been missed.", "The remaining notes are on the crystal's structure and ground state.", "The gap in r²SCAN is typically 20 to 30% too narrow, by our tests."], "values": {"surface_energy_J_per_m2": 0.41, "ionisation_energy_eV": 7.38, "electron_affinity_eV": 4.65, "ionisation_energy_hse06_eV": 8.24, "electron_affinity_hse06_eV": 4.04, "gap_at_face_eV": 1.84, "filled_surface_states_above_valence_top_eV": 0.88, "tensile_surface_stress_averaged_over_directions_N_per_m": 0.0, "outer_atoms_move_out_from_slab_middle_A": {"O": {"least": -0.2, "greatest": -0.07}}}, "structure": {"cell": {"a": 4.488, "b": 8.905, "c": 12.54, "beta": 99.05}, "sites": [["Sr", "2a", 0.0706, 0, 0.4301], ["Sr", "2a", 0.1216, 0.7769, 0.0786], ["N", "2a", -0.0054, 0.6831, 0.8099], ["N", "2a", 0.422, 0.3786, 0.7653], ["N", "2a", 0.4719, 0.0145, 0.0027], ["N", "2a", 0.4735, 0.7614, 0.4828], ["H", "2a", 0.0896, 0.5695, 0.2823], ["H", "2a", 0.151, 0.8845, 0.672], ["H", "2a", 0.1525, 0.4698, 0.1905], ["H", "2a", 0.3999, 0.0093, 0.6843], ["O", "2a", 0.0017, 0.7113, 0.7122], ["O", "2a", 0.0293, 0.7962, 0.8705], ["O", "2a", 0.1455, 0.3467, 0.7573], ["O", "2a", 0.205, 0.9815, 0.6427], ["O", "2a", 0.2251, 0.5622, 0.2286], ["O", "2a", 0.246, 0.2766, 0.5094], ["O", "2a", 0.2526, 0.4932, 0.9955], ["O", "2a", 0.3797, 0.1393, 0.9633], ["O", "2a", 0.3914, 0.6323, 0.5054], ["O", "2a", 0.4873, 0.4603, 0.6919]], "relaxed_in": "r²SCAN", "starting_structure": "a calculated one from the Materials Project", "slab": {"atoms": 200, "thickness_A": 22.2, "surface_cell": {"a": 8.91, "b": 12.54, "gamma": 90.0}}}, "ground_state": {"method": "r²SCAN", "program": "dft", "energy_above_hull_meV_per_atom": 103, "magnetic_order": "none"}, "run_times": {"this_property": ["The learned potential PET-OMat, first guess at the structure, which DFT may not use (40 atoms): 22 s on 4 vCPUs (AMD EPYC).", "The learned potential PET-OMat, screening and relaxations of candidate slabs, 5 runs (at most 128 atoms): from 3.2 min (1 face) to 23 min (13 faces) on 16 vCPUs, summing to 43 min.", "r²SCAN relaxation in a fixed cell, 5 runs (cell with vacuum): from 37 s (40 atoms, 8 k-points, 14 steps) to 3.5 min (200 atoms, 4 k-points, 8 steps) on 16 vCPUs, summing to 9.9 min.", "r²SCAN single point, 12 runs: from 8 s (40 atoms, 30 k-points) to 1.9 min (200 atoms, 6 k-points, cell with vacuum) on 16 vCPUs (AMD EPYC), summing to 9.2 min.", "r²SCAN single point with band energies, 2 runs (200 atoms, 6 k-points, bands at 14 k-points, cell with vacuum): 3.4 to 4.1 min each on 16 vCPUs (AMD EPYC).", "r²SCAN single point with band energies, 2 runs (40 atoms, 20 k-points, bands at 1 k-point): 31 s each on 4 vCPUs (AMD EPYC).", "HSE06 single point with band energies (40 atoms, 20 k-points, bands at 2 k-points): 61 s on 16 vCPUs (AMD EPYC).", "HSE06 single point (120 atoms, 2 k-points, cell with vacuum): 1.9 min on 16 vCPUs (AMD EPYC).", "Together these used 19 vCPU-hours.", "These runs were for 5 cuts of its faces together."]}}